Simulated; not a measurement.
{"formula": "ZrMnPt6", "space_group": "P4/mmm", "property": "plasma frequency and Fermi velocity", "method": {"name": "r²SCAN", "program": "The DFT code and BoltzTraP2 26.3.1", "known_error": "In our tests on 28 metals, its plasma frequencies missed the measured ones by 13% in the median and were mostly too high, most of all in the magnets Fe and FeSn, at 1.7 and 2.6 times the measured."}, "notes": ["BoltzTraP2 interpolated the bands from 400 irreducible k-points. The sums over the Fermi surface are at 300 K, without spin–orbit coupling. The plasma frequency is Drude's, unscreened. All electrons are taken to have one mean free path λ, which isn't calculated. Correlations that make electrons heavier are left out.", "These are the figures of the magnetic order that is given, and can change much with that order.", "The remaining notes are on the crystal's structure and ground state.", "r²SCAN can give a metal moments that are too large, or that the real one lacks, and can choose the wrong order."], "values": {"plasma_frequency_eV": 4.49, "rms_fermi_velocity_1e5_m_per_s": 4.23, "resistivity_times_mean_free_path_1e-16_ohm_m2": 11.6, "lowest_plasma_frequency_eV": 3.85, "highest_plasma_frequency_eV": 4.78, "resistivity_times_mean_free_path_along_best_axis_1e-16_ohm_m2": 10.5, "resistivity_times_mean_free_path_along_worst_axis_1e-16_ohm_m2": 14.7, "spin_polarisation_of_current_percent": 5}, "structure": {"cell": {"a": 3.977, "c": 7.909}, "sites": [["Zr", "1a", 0, 0, 0], ["Mn", "1b", 0, 0, 0.5], ["Pt", "1c", 0.5, 0.5, 0], ["Pt", "1d", 0.5, 0.5, 0.5], ["Pt", "4i", 0, 0.5, 0.2539]], "relaxed_in": "r²SCAN", "starting_structure": "a calculated one from the Alexandria database"}, "ground_state": {"method": "r²SCAN", "program": "dft", "energy_above_hull_meV_per_atom": 0, "magnetic_order": "ferromagnetic"}, "notes_on_the_results": {"notes": ["The plasma frequency is 4.78 eV in the ab plane and 3.85 along c, with a root mean square of 4.49.", "The resistivity times λ is 10.5 × 10⁻¹⁶ Ω m² in the ab plane and 14.7 along c, with a harmonic mean of 11.6.", "The mean plasma frequency is 3.26 eV for the majority spin and 3.09 eV for the minority spin, which add in squares. In these sums the two spins have 0.34 and 0.33 states per eV and atom, with root-mean-square velocities of 4.30 and 4.15 × 10⁵ m/s. With one relaxation time, the current's spin polarisation is 5%, in favour of the majority spin."]}, "run_times": {"this_property": ["r²SCAN single point with band energies, 5 runs (8 atoms, 784 k-points, spin-polarised): from 13 s (bands at 72 k-points) to 33 s (bands at 320 k-points) on 16 vCPUs (AMD EPYC), summing to 1.9 min.", "BoltzTraP2, band interpolation and Boltzmann transport, 3 runs (8 atoms, 16 bands): from 13 s (72 irreducible k-points) to 16 s (400 irreducible k-points) on 4 vCPUs (AMD EPYC), summing to 42 s.", "Together these used 33 vCPU-minutes."]}}